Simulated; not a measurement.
{"formula": "B6N6H10", "space_group": "C2/c", "property": "band gap", "method": {"name": "HSE06, without phonons or spin–orbit coupling, but for the values that name the coupling", "program": "dft", "known_error": "In our tests on crystals of molecules or rare-gas atoms, HSE06's gap was 2 to 4.6 eV narrower than our G₀W₀'s and 3.8 narrower than one measured band gap, though 0.3 above one edge of absorption."}, "notes": ["HSE06's band edges were sought on its k-mesh, at points where the ground state's bands lie at or near their edges, and where its own levels pointed to a narrower gap. So a place that symmetry doesn't fix is usually taken from those bands, and is only rough.", "Coordinates of k are in the reciprocal axes of the conventional cell."], "structure": {"cell": {"a": 9.141, "b": 20.083, "c": 5.275, "beta": 124.02}, "sites": [["B", "4e", 0, 0.0743, 0.25], ["B", "4e", 0, 0.2928, 0.25], ["B", "8f", 0.0855, 0.1825, 0.1339], ["B", "8f", 0.0886, 0.4016, 0.1379], ["N", "4e", 0, 0.2197, 0.25], ["N", "4e", 0, 0.4364, 0.25], ["N", "8f", 0.0794, 0.1118, 0.1284], ["N", "8f", 0.0829, 0.3309, 0.1335], ["H", "4e", 0, 0.0148, 0.25], ["H", "4e", 0, 0.4866, 0.25], ["H", "8f", 0.1394, 0.0874, 0.0432], ["H", "8f", 0.1441, 0.3067, 0.0505], ["H", "8f", 0.1621, 0.2102, 0.0395], ["H", "8f", 0.1654, 0.4313, 0.0484]], "relaxed_in": "r²SCAN+rVV10", "starting_structure": "a calculated one from the Materials Cloud three-dimensional crystals database, as copied in the data set Massive Atomic Diversity"}, "values": {"band_gap_eV": 5.59, "gap_type": "indirect", "valence_top_at": "Γ", "conduction_bottom_at": "near k = (0.12, 0, 0.28)", "least_direct_gap_eV": 5.72, "least_direct_gap_at": "Γ", "band_gap_with_spin_orbit_eV": 5.59}, "ground_state": {"method": "r²SCAN+rVV10", "program": "dft", "energy_above_hull_meV_per_atom": 123, "band_gap_eV": 4.72, "magnetic_order": "none"}, "notes_on_the_results": {"notes": ["Spin–orbit coupling doesn't change the gap in r²SCAN on this structure, and so is taken not to change HSE06's."]}, "run_times": {"this_property": ["HSE06 single point with band energies (44 atoms, 15 k-points, bands at 8 k-points): 20 s on 16 vCPUs (AMD EPYC).", "r²SCAN single point, 2 runs (44 atoms): 6 s (36 k-points) and 10 s (105 k-points) on 16 vCPUs (AMD EPYC).", "r²SCAN single point with band energies, 3 runs (44 atoms, 36 k-points): from 7 s (bands at 22 k-points) to 12 s (bands at 67 k-points) on 16 vCPUs (AMD EPYC), summing to 26 s.", "r²SCAN+SOC single point with band energies (44 atoms, 36 k-points, with a search for the band edges over many further k-points): 12 s on 16 vCPUs (AMD EPYC).", "Together these used 20 vCPU-minutes.", "Of these, the runs added for a study of the band edges with spin–orbit coupling (methods run: r²SCAN, r²SCAN+SOC) used 14 vCPU-minutes.", "A calculation may also rest on runs that weren't added for it."]}}